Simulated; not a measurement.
{"formula": "Mo3S4", "space_group": "R-3", "property": "core-level binding energy in X-ray photoemission", "of": {"line": "Mo 3d5/2"}, "method": {"name": "HSE06 without the valence electrons' spin–orbit coupling, with a core electron lifted to the Fermi level on one atom in a supercell of 28 atoms, and the valence electrons relaxed (ΔSCF)", "program": "dft", "known_error": "In our tests without moments, this calculation in HSE06 put 15 measured lines of elements past Ti too low by 0.4 to 2.8 eV, so only differences between one element's crystals should be set against measurements."}, "notes": ["The energies are the calculation's own, with no measured line to set their scale. In the supercell, the DFT code's search for a lower state of the electrons was off. Satellites, vibrations and surfaces are left out."], "caution": "The crystal's structure or ground state is in some doubt; see the notes after the results.", "structure": {"cell": {"a": 9.243, "c": 10.955}, "sites": [["Mo", "18f", 0.0137, 0.1743, 0.3896], ["S", "6c", 0, 0, 0.2206], ["S", "18f", 0.019, 0.3785, 0.2476]], "relaxed_in": "r²SCAN", "starting_structure": "a measured one from the Crystallography Open Database"}, "values": {"binding_energy_from_the_fermi_level_eV": 226.63, "counted_from": "the Fermi level"}, "ground_state": {"method": "r²SCAN", "program": "dft", "energy_above_hull_meV_per_atom": 51, "magnetic_order": "none"}, "notes_on_the_results": {"notes": ["The same calculation in plain r²SCAN gives 228.16 eV. Part of that difference is the core's own, and alike in all of the element's crystals.", "The remaining notes are on the crystal's structure and ground state.", "Only estimates put some other structures of this formula higher, so one may still be lower. They rest on stored DFT results in the DFT code's r²SCAN+rVV10, shifted by a fit to the scale of the DFT code's r²SCAN. Only the shift depends on structures that a learned potential relaxed."]}, "run_times": {"this_property": ["HSE06 single point (14 atoms, 100 k-points): 1.7 min on 16 vCPUs (AMD EPYC).", "HSE06 ΔSCF core-level binding energy from a ground state and a spin-polarised core-hole run (28 atoms, 50 k-points): 51 min on 32 vCPUs (Intel Xeon).", "r²SCAN single point (14 atoms, 100 k-points): 12 s on 4 vCPUs (Intel Xeon).", "r²SCAN ΔSCF core-level binding energy from a ground state and a spin-polarised core-hole run (28 atoms, 50 k-points): 84 s on 16 vCPUs (AMD EPYC).", "Together these used 28 vCPU-hours."]}}